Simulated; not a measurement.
{"formula": "La3AgO", "space_group": "Cmcm", "property": "Bader charges", "method": {"name": "r²SCAN+rVV10, with Bader's analysis of the density", "program": "our DFT code", "known_error": "In our tests on over 100 crystals, our DFT code's and VASP's mean charges of an element differed by 0.01 e in the median, and by about 0.3 e at most, in perchlorates, where our DFT code's match a calculation with all the electrons."}, "notes": ["Sites are numbered by element in the order of the structure's list, and are given only where an element's atoms differ by 0.05 e or more.", "A Bader charge is not an oxidation state: in a salt it's usually smaller, and in an alloy it also counts how the atoms share the space.", "Our own script averages the atoms' charges, and gives any maximum of the density on a bond between two like atoms of a non-metal or metalloid to those atoms.", "Electrons between the atoms, as in an electride, count as an atom's unless the density has a maximum there."], "caution": "The crystal's structure or ground state is in some doubt; see the notes after the results.", "structure": {"cell": {"a": 3.859, "b": 12.983, "c": 10.086}, "sites": [["La", "4c", 0, 0.0563, 0.25], ["La", "8f", 0, 0.3756, 0.0538], ["Ag", "4c", 0, 0.753, 0.25], ["O", "4a", 0, 0, 0]], "relaxed_in": "r²SCAN+rVV10", "starting_structure": "a calculated one from the Alexandria database"}, "values": {"mean_charges_e": {"La": 1.01, "Ag": -1.59, "O": -1.45}, "charges_of_unlike_sites_e": {"La1": 0.95, "La2": 1.04}, "mean_basin_volumes_Å3": {"La": 26.7, "Ag": 33.1, "O": 13.2}}, "ground_state": {"method": "r²SCAN+rVV10", "program": "our DFT code", "energy_above_hull_meV_per_atom": 32, "magnetic_order": "none"}, "notes_on_the_results": {"notes": ["The remaining notes are on the crystal's structure and ground state.", "Another structure of this formula, one built by analogy with a form of La₃AuO, in space group Pnma, lies 12 meV per atom below the crystal."]}, "run_times": {"this_property": ["Our DFT code, r²SCAN+rVV10 single point with Bader charges (10 atoms, 432 k-points): 15 s on 16 vCPUs (AMD EPYC)."]}}